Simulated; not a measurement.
{"material": "amorphous Co₇₃Hf₂₀Zr₇", "nominal_atomic_percent": {"Co": 73.0, "Hf": 20.0, "Zr": 7.0}, "how_its_cells_were_made": "The learned potential PET-OMat-S 1.0 cooled 4 melts of about 100 atoms (starting temperature 1800 to 2000 K) at 14 to 16 K/ps, with its pressure corrected to DFT's, to 45% of their starting temperature, and then to 300 K in a few ps. VASP, in r²SCAN at one k-point, with collinear spin from a ferromagnetic start, then relaxed each glass's atoms and volume at 0 K. So fast a quench leaves more disorder than a real glass has, and the composition may really crystallise or unmix.", "cell": "Number 3 of 4. One cell's values scatter about the glass's.", "atoms_in_the_cell": {"Co": 72, "Hf": 20, "Zr": 7}, "structure": {"method": "A learned potential's quench, relaxed in r²SCAN by VASP.", "cubic_cell_side_angstrom": 11.035, "positions_angstrom": {"Co": [[5.22, 5.59, 1.87], [8.47, 8.88, 2.87], [2.3, 11.01, 9.99], [3.59, 4.96, 4.11], [0.23, 6.43, 6.74], [4.79, 3.84, 0.13], [9.0, 1.65, 10.1], [2.72, 1.28, 5.97], [1.96, 10.12, 5.23], [10.92, 3.58, 3.64], [0.5, 1.3, 2.3], [2.4, 4.02, 10.4], [8.52, 9.61, 5.52], [10.06, 5.08, 1.75], [10.6, 7.28, 2.37], [4.87, 3.22, 2.42], [9.42, 6.16, 10.71], [9.46, 0.05, 1.08], [9.96, 4.39, 5.72], [10.95, 1.66, 8.51], [7.31, 7.73, 4.54], [0.81, 1.04, 4.55], [8.4, 3.95, 10.69], [3.84, 6.11, 10.79], [6.33, 9.75, 3.86], [6.54, 0.56, 9.07], [1.24, 5.44, 3.0], [7.53, 5.63, 5.43], [7.62, 7.86, 9.83], [7.6, 7.58, 6.86], [3.77, 9.08, 3.67], [5.76, 9.34, 9.79], [7.39, 3.27, 5.85], [8.56, 4.26, 3.71], [6.17, 4.55, 3.86], [1.07, 4.47, 7.72], [5.45, 7.57, 0.23], [7.09, 9.55, 7.86], [7.11, 4.09, 1.64], [0.63, 2.58, 6.25], [9.43, 2.98, 7.45], [2.31, 6.24, 9.08], [2.99, 3.57, 6.17], [4.87, 0.14, 10.88], [0.05, 6.57, 9.19], [0.93, 10.49, 0.86], [4.82, 2.16, 7.05], [10.46, 10.85, 5.89], [4.56, 2.13, 9.61], [1.22, 4.81, 5.27], [3.5, 8.71, 6.36], [5.22, 4.46, 6.05], [7.93, 0.3, 3.03], [5.82, 9.13, 6.01], [2.98, 5.98, 6.58], [6.48, 5.48, 7.68], [0.39, 1.61, 10.96], [4.27, 10.89, 5.19], [0.93, 3.59, 1.38], [5.56, 8.05, 2.52], [10.93, 8.64, 5.99], [1.48, 8.56, 2.12], [8.24, 10.3, 9.97], [3.06, 4.62, 1.67], [1.1, 8.72, 10.12], [7.01, 2.36, 3.38], [3.39, 6.92, 2.39], [2.28, 10.84, 2.97], [4.92, 2.53, 4.73], [10.62, 10.71, 9.88], [1.76, 7.9, 7.62], [3.23, 8.69, 9.32]], "Hf": [[1.27, 6.4, 0.55], [6.56, 1.88, 0.42], [1.16, 10.4, 7.73], [9.35, 2.55, 1.67], [4.93, 0.55, 2.82], [3.52, 9.33, 0.81], [5.0, 6.88, 4.87], [2.28, 2.15, 8.52], [4.15, 4.47, 8.46], [9.74, 8.53, 8.25], [9.84, 8.64, 0.41], [10.83, 3.94, 10.02], [9.34, 1.85, 4.76], [10.62, 9.93, 3.39], [6.56, 5.5, 10.3], [6.97, 2.99, 8.46], [8.89, 0.45, 7.75], [9.74, 6.77, 4.61], [6.62, 0.64, 5.7], [2.45, 2.76, 3.65]], "Zr": [[6.92, 9.75, 1.04], [4.33, 10.71, 7.98], [8.96, 5.48, 7.93], [7.78, 6.56, 2.03], [2.99, 1.75, 0.75], [1.84, 7.46, 4.61], [5.1, 7.45, 8.17]]}}, "density": {"method": "The volume that VASP's r²SCAN gave after the learned potential's quench.", "known_error": "Against 31 measured amorphous metals it was 3% high on average, and its root-mean-square error in a change was 9%.", "g_per_cm3": 10.4}}